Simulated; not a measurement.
{"formula": "Zn2BeO3", "space_group": "Imm2", "property": "point defect", "of": {"defect": "Tb on Zn's site"}, "method": {"name": "r²SCAN supercell at one k-point, searched from several starting structures in PBEsol, corrected for its size, and set against HSE06's band edges, with the 4f electrons of Tb held in the core, as many as Tb³⁺ has", "program": "VASP 6.6.1, with our DFT code for the band edges and the permittivity, and pydefect 0.10.1 for the correction", "known_error": "This sort of defect wasn't checked systematically, but donors' levels deeper than 0.1 eV were 0.4 eV from measured ones on average, and anion vacancies' 0.6 eV; any level at which the 4f shell of Tb gains or loses an electron is missing, and so is any charge that needs one; formation energies were 0.5 eV off for Schottky and Frenkel pairs, nearly all in halides, and a like calculation of neutral oxygen vacancies was 0.8 eV off."}, "notes": ["Charges from +1 to −1 were calculated, in a supercell of 96 atoms whose images lie 10.6 Å apart. There, at one mean-value k-point, away from Γ, VASP relaxed ten defect structures with PBEsol, and then, with r²SCAN, the best at each charge that the defect held. A relaxation stops, often at its first step in the second functional, once it is predicted to gain under 4 meV more in the first or 8 meV in the second, and that gain is counted. One that runs out of steps may have up to 50 meV left. The size correction (after Kumagai and Oba) uses a static permittivity of 8.0 to 10.5 by axis.", "The remaining notes are on the crystal's structure and ground state.", "The gap of an oxide of Zn, Cd, In or tetravalent Sn in r²SCAN is often half the real one."], "caution": "Some of these results are doubtful; see the notes after them.", "values": {"host_band_gap_eV": 3.57, "stable_charges": [1, 0], "transition_levels": [{"charges": "+1/0", "above_valence_band_eV": 3.52, "below_conduction_band_eV": 0.06, "kind": "shallow donor"}], "formation_energy_with_fermi_level_at_valence_band_top_eV": {"+1": -0.95, "0": 2.56}, "formation_energy_with_fermi_level_in_mid_gap_eV": 0.83, "growth_for_these_energies": {"favours_the_defect": "most", "chemical_potentials_from_elements_at_0_K_eV": {"Tb": -4.77, "Zn": 0.0}, "in_equilibrium_with": ["the phases into which the crystal would decompose, in its place", "elemental Zn", "solid ZnO from the Materials Project", "solid Tb₂O₃ from the Materials Project"]}}, "structure": {"cell": {"a": 2.985, "b": 9.104, "c": 4.371}, "sites": [["Zn", "4d", 0, 0.3382, 0], ["Be", "2a", 0, 0, 0.0028], ["O", "2b", 0, 0.5, 0.298], ["O", "4d", 0, 0.1483, 0.2114]], "relaxed_in": "r²SCAN", "starting_structure": "a calculated one from the Alexandria database"}, "ground_state": {"method": "r²SCAN", "program": "our DFT code", "energy_above_hull_meV_per_atom": 64, "magnetic_order": "none"}, "notes_on_the_results": {"notes": ["Aligned by the mean electrostatic potential, HSE06's valence-band top lies 0.93 eV below r²SCAN's, and its conduction-band bottom 0.32 eV above r²SCAN's, whose gap is 2.33 eV with the supercell's settings. Unless it is said below, a deep level stays put while those edges move, so its depth changes by that edge's shift.", "The level (+1/0) is shallow: no deeper state of its electron was found by a search that began in PBEsol, and a hydrogen-like model with a calculated band mass of 0.32 free-electron masses binds it by roughly 0.055 eV.", "At a charge of +1, it has 4 O at 2.14 Å, where Zn had 4 O at 1.96 Å.", "The competing phases have Tb only as trivalent, so a real phase with another valence could raise the defect's least cost. These energies put the crystal 64 meV per atom above its competing phases of other formulas, so it is taken as level with them, which narrows the chemical potentials' range or fixes them.", "The 4f electrons of Tb are held in the core, so any band edge, level or trapping that they would bring is left out. At a charge of −1 the extra electrons spread widely from each of the search's usual starting structures that settled in PBEsol, whose conduction band lies too low. So four distorted starting structures were relaxed again at a k-point where that band lies 1.07 eV higher. None gave a settled structure with those electrons localised in the gap. A DX centre isn't ruled out.", "O₂ is taken as no richer than at 1000 K and 1 bar, and all else is at 0 K. With the Fermi level less than 0.95 eV above the valence-band top its energy is below zero, so it would form until it had pushed the Fermi level back. No growth is in equilibrium with so unstable a crystal. Its own atoms' chemical potentials are on average 0.06 eV higher than those that are used, and one element's may be many times that, which would shift the formation energies, but not the levels.", "Only the nearest neighbours are listed, so longer bonds may be left out. HSE06 often makes so wide a gap too narrow, by a few tenths of an eV or, in the widest, by over 2 eV, so levels may lie further from one edge or both than is given, and one just inside the true gap may be missed. The edges' error also passes into the formation energies of charged states, and of those with a shallow or localised carrier."]}, "run_times": {"this_property": ["Our DFT code, r²SCAN single point (6 atoms, 144 k-points): 5 s on 4 vCPUs (Intel Xeon 6975P-C).", "Our DFT code, HSE06 single point (6 atoms, 144 k-points): 10 s on 16 vCPUs (AMD EPYC).", "Our DFT code, r²SCAN single point with band energies (6 atoms, 384 k-points, bands at 4 k-points): 4 s on 4 vCPUs (AMD EPYC).", "Our DFT code, r²SCAN DFPT Γ-point phonons, permittivity and Born charges with their ground state (6 atoms, 243 k-points, further k-points of its own for the field's response): 36 s on 4 vCPUs (Intel Xeon 6975P-C).", "pydefect, finite-size charge corrections, 9 runs: 2 to 3 s each on 4 vCPUs (AMD EPYC), summing to 24 s.", "Its runs, timed or not, include those on the perfect crystal, and any on an element, but not those behind its hull of competing phases."]}}